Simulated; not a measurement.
{"material": "amorphous SiO₂/largely crystalline HfO₂ with an oxide layer of 50% Ca and 50% Mg", "family": "dipole layers between amorphous silica and largely crystalline hafnia", "design": {"dopant": "Mg", "codopant": "Ca", "share": 50}, "added_cations_1e14_per_cm2": {"Ca": 3.63, "Mg": 3.63}, "method": "Learned potentials made this structure. NEP89 quenched the two films, and PET-MAD relaxed them, and then, with every mass set to 25 u, melted the middle of the stack at 5000 K, held it at 3200 K for 4.5 ps, cooled it to 1400 K in 9 ps and then to 100 K, and relaxed it. r²SCAN at 500 eV (PAW, Γ point, dipole correction) then relaxed it for up to 12 steps, towards 0.12 eV/Å. Atoms tagged 0 stayed where the potentials put them, and those tagged 2 moved as one body. The undoped stacks' and crystalline oxides' values were calculated beforehand in the DFT code, with the same PAW files. A threshold shift is the vacuum step of a blank, which is the same stack with a layer of HfO₂, less this stack's.", "check_against_measurements": "This method missed its check: for six elements, differences between mean shifts were 0.32 V off, where 0.25 was allowed and predicting no change gives 0.44. That supports a large change's direction, and not its size. The other quantities are unchecked. No measured shift was compared for Ca.", "limits": "There is no silicon channel, gate metal or fixed charge, and the layer was put at the interface by hand. The potentials have no explicit long-range electrostatics. PET-MAD's energies favour large dipoles more than r²SCAN's do, so it probably exaggerates differences between layers. The slab's free faces can set its gap. The melt's height is fixed by an assumed volume for each oxide, which the added thickness mostly repeats.", "note": "This is one small glass. Its step scatters from glass to glass by 0.6 to 1.2 V, depending on the layer, so only the mean of many is a prediction. A state's shares are as the DFT code divides it among the atoms, and another division would give other shares.", "zero_of_the_shifts": "The blank only adds HfO₂ to HfO₂, which should shift nothing, yet its vacuum step lies 0.26 ± 0.05 V from that of the stack with no layer, for an unknown cause. So the zero of these shifts is unsure by about that much, and those from the blank were mostly more negative than the measured ones.", "threshold_shift_of_all_cells_V": {"mean": -0.598, "standard_error": 0.076, "cells": 128, "mean_from_the_stack_with_no_layer": -0.333}, "r2SCAN": {"vacuum_step_hafnia_less_silica_eV": -0.246, "slab_gap_eV": 3.87, "highest_filled_state_shares": {"O": 0.96, "Si": 0.0, "Hf": 0.04, "Mg": 0.0, "Ca": 0.0}, "lowest_empty_state_shares": {"O": 0.47, "Si": 0.01, "Hf": 0.43, "Mg": 0.01, "Ca": 0.08}, "threshold_shift_V": -1.142, "largest_force_left_eV_per_angstrom": 0.108, "dopants": {"Ca": {"effective_coordination_number": 4.82, "oxygen_bond_angstrom": 2.347, "share_of_its_oxygens_on_Si": 0.72, "share_of_its_oxygens_on_Hf": 0.61}, "Mg": {"effective_coordination_number": 4.71, "oxygen_bond_angstrom": 2.064, "share_of_its_oxygens_on_Si": 0.47, "share_of_its_oxygens_on_Hf": 0.68}}, "Si_O_Si_bridges": 41, "oxygens_on_one_Si": 14, "O_O_bonds": 0}, "structure_from_the_learned_potentials": {"cell_angstrom": [10.5, 10.5, 28.0], "elements": "O O O Si O O Si Si O O O O O O Si O O Si Si O O O Si O O Si Si Si Si O O O Si Si O O O O O O O O O Si O Si O O O O O O Si Si Si O Si O Si O Si O O Si O Si Si O O O O O O O Hf O O O Hf O O O Hf O O O O Hf Hf Hf O Hf Hf Hf O Hf Hf O Hf O Hf Hf O O O Hf Hf O O O O O Hf O O O Hf O O O Hf Hf O Hf O Hf Hf O O O O O O O O O Hf O O O O O O O O Mg Ca O O Ca O O Ca O Mg Mg Mg O Ca O", "tags": "0010101110110011100001100000111101010111100011001100110001111111000011002121222112111212221121211121112122122111121222122221211111122211222212121111111111111111", "positions_angstrom": [[1.993, 1.491, 8.709], [4.124, 2.274, 7.312], [1.588, 4.441, 18.501], [9.264, 4.665, 5.788], [8.516, 8.771, 9.848], [5.684, 2.677, 5.281], [4.811, 10.239, 9.35], [3.161, 5.323, 9.33], [8.223, 0.806, 10.199], [8.797, 4.752, 7.342], [8.556, 0.162, 12.884], [6.755, 7.752, 11.752], [2.145, 7.383, 7.772], [10.11, 0.345, 8.464], [5.528, 5.816, 9.149], [0.969, 2.197, 15.83], [3.172, 3.68, 9.608], [0.971, 0.713, 7.702], [4.201, 2.12, 5.706], [4.209, 0.537, 5.344], [8.827, 8.846, 5.798], [3.463, 1.122, 11.83], [8.69, 10.236, 9.087], [0.707, 1.694, 6.419], [6.186, 9.282, 5.777], [2.077, 8.446, 6.54], [9.853, 7.606, 6.107], [4.667, 9.713, 6.165], [4.913, 1.811, 11.314], [4.354, 5.88, 10.41], [9.037, 5.039, 11.738], [6.567, 4.582, 8.974], [0.854, 7.152, 8.737], [9.548, 3.63, 11.051], [7.365, 2.613, 7.411], [4.257, 5.592, 8.099], [4.688, 10.034, 7.754], [3.628, 9.57, 10.269], [10.205, 7.856, 12.535], [0.743, 8.025, 10.073], [3.995, 9.313, 13.033], [10.065, 7.369, 7.734], [2.804, 2.816, 5.133], [7.881, 3.848, 8.329], [4.909, 1.342, 9.741], [7.946, 1.114, 11.783], [1.689, 9.894, 7.144], [1.978, 3.761, 7.41], [0.59, 3.282, 11.386], [6.421, 7.143, 9.16], [3.549, 8.567, 5.864], [7.71, 10.076, 7.801], [3.204, 9.993, 11.819], [8.671, 5.01, 13.363], [2.926, 2.761, 8.279], [8.186, 3.61, 5.115], [1.425, 3.113, 6.025], [6.13, 9.586, 9.95], [2.529, 2.339, 15.247], [3.412, 2.845, 16.555], [6.989, 8.248, 10.253], [8.736, 2.535, 11.988], [6.315, 1.352, 12.002], [1.031, 8.081, 11.694], [9.304, 6.249, 5.371], [7.235, 2.443, 5.789], [7.643, 9.903, 6.19], [7.726, 0.898, 5.499], [8.934, 3.517, 9.537], [1.595, 5.758, 9.385], [0.268, 4.088, 5.454], [0.856, 7.983, 5.556], [8.238, 4.866, 22.833], [8.627, 8.092, 17.081], [1.694, 3.113, 22.457], [9.302, 1.345, 19.22], [8.236, 1.366, 22.828], [0.222, 10.114, 21.071], [9.609, 8.363, 21.358], [9.483, 3.171, 17.258], [9.544, 8.431, 19.336], [0.22, 3.115, 21.07], [8.077, 9.741, 18.488], [5.573, 6.05, 16.796], [8.855, 4.852, 19.197], [2.945, 10.121, 20.874], [4.263, 8.482, 19.262], [1.695, 10.114, 22.459], [1.695, 6.612, 22.453], [6.945, 6.613, 22.46], [4.241, 1.352, 19.05], [0.138, 1.458, 17.557], [4.361, 8.366, 21.355], [3.025, 10.051, 18.591], [2.989, 8.366, 22.825], [5.346, 1.723, 17.121], [8.625, 6.801, 18.678], [6.996, 0.744, 17.874], [6.942, 3.113, 22.457], [3.01, 0.887, 14.703], [8.14, 3.008, 18.764], [0.496, 6.455, 14.033], [0.546, 1.365, 22.885], [1.588, 8.435, 18.806], [2.989, 4.863, 22.823], [9.608, 1.364, 21.358], [3.396, 9.579, 15.319], [5.798, 8.368, 22.885], [5.471, 3.113, 21.067], [5.823, 2.437, 15.36], [1.709, 1.217, 18.652], [4.718, 5.129, 14.213], [3.695, 5.848, 15.719], [2.947, 6.615, 20.869], [4.296, 5.058, 19.311], [5.473, 6.616, 21.071], [4.356, 1.363, 21.357], [0.548, 4.867, 22.883], [3.734, 7.614, 14.939], [8.196, 10.114, 20.874], [6.944, 10.114, 22.457], [9.607, 4.864, 21.358], [8.239, 8.364, 22.831], [5.098, 6.74, 18.573], [0.548, 8.361, 22.884], [1.928, 6.348, 18.972], [0.266, 8.464, 17.142], [0.099, 6.46, 17.802], [9.708, 10.261, 17.204], [1.954, 9.716, 16.702], [6.884, 7.883, 18.827], [8.195, 6.614, 20.875], [0.223, 6.613, 21.063], [5.797, 4.864, 22.882], [4.619, 3.285, 11.848], [4.46, 10.251, 16.864], [4.36, 4.864, 21.353], [5.795, 1.363, 22.884], [2.942, 3.11, 20.87], [2.988, 1.366, 22.833], [7.347, 4.223, 13.724], [8.193, 3.118, 20.873], [0.487, 7.953, 15.253], [5.475, 10.115, 21.065], [3.236, 6.725, 17.585], [2.889, 2.973, 18.832], [4.471, 7.003, 12.708], [6.429, 3.351, 17.89], [10.071, 4.441, 14.059], [0.014, 2.304, 13.619], [1.691, 5.479, 15.448], [8.78, 6.46, 14.098], [6.806, 4.448, 15.897], [1.634, 9.595, 11.925], [0.508, 4.573, 16.848], [2.541, 3.141, 11.919], [5.544, 3.441, 13.607], [1.961, 6.922, 12.437], [8.272, 8.511, 13.283], [2.293, 3.131, 13.852]]}, "structure_after_r2SCAN": {"cell_angstrom": [10.5, 10.5, 28.0], "elements": "O O O Si O O Si Si O O O O O O Si O O Si Si O O O Si O O Si Si Si Si O O O Si Si O O O O O O O O O Si O Si O O O O O O Si Si Si O Si O Si O Si O O Si O Si Si O O O O O O O Hf O O O Hf O O O Hf O O O O Hf Hf Hf O Hf Hf Hf O Hf Hf O Hf O Hf Hf O O O Hf Hf O O O O O Hf O O O Hf O O O Hf Hf O Hf O Hf Hf O O O O O O O O O Hf O O O O O O O O Mg Ca O O Ca O O Ca O Mg Mg Mg O Ca O", "tags": "0010101110110011100001100000111101010111100011001100110001111111000011002121222112111212221121211121112122122111121222122221211111122211222212121111111111111111", "positions_angstrom": [[1.993, 1.491, 8.709], [4.124, 2.274, 7.312], [1.217, 4.48, 17.955], [9.264, 4.665, 5.788], [8.513, 8.777, 9.836], [5.684, 2.677, 5.281], [4.814, 10.238, 9.331], [3.16, 5.356, 9.315], [8.204, 0.801, 10.183], [8.797, 4.752, 7.342], [8.588, 0.267, 12.884], [6.784, 7.863, 11.847], [2.145, 7.383, 7.772], [10.11, 0.345, 8.464], [5.539, 5.808, 9.187], [0.765, 2.432, 15.564], [3.139, 3.709, 9.589], [0.971, 0.713, 7.702], [4.201, 2.12, 5.706], [4.209, 0.537, 5.344], [8.827, 8.846, 5.798], [3.416, 1.238, 11.67], [8.692, 10.233, 9.083], [0.707, 1.694, 6.419], [6.186, 9.282, 5.777], [2.077, 8.446, 6.54], [9.853, 7.606, 6.107], [4.667, 9.713, 6.165], [4.927, 1.836, 11.215], [4.33, 5.9, 10.413], [9.119, 5.062, 11.63], [6.567, 4.567, 8.985], [0.854, 7.152, 8.737], [9.551, 3.621, 10.97], [7.365, 2.613, 7.411], [4.28, 5.606, 8.106], [4.688, 10.034, 7.754], [3.552, 9.632, 10.179], [10.028, 8.015, 12.317], [0.735, 8.167, 9.948], [3.863, 9.46, 12.887], [10.065, 7.369, 7.734], [2.804, 2.816, 5.133], [7.881, 3.848, 8.329], [4.954, 1.342, 9.659], [7.914, 1.142, 11.754], [1.689, 9.894, 7.144], [1.978, 3.761, 7.41], [0.571, 3.206, 11.261], [6.464, 7.103, 9.275], [3.549, 8.567, 5.864], [7.71, 10.076, 7.801], [3.074, 10.132, 11.676], [8.63, 5.005, 13.231], [2.926, 2.761, 8.279], [8.186, 3.61, 5.115], [1.425, 3.113, 6.025], [6.087, 9.539, 9.962], [2.331, 2.464, 14.973], [3.217, 2.929, 16.27], [7.017, 8.265, 10.326], [8.667, 2.59, 11.906], [6.283, 1.32, 11.945], [0.891, 8.276, 11.57], [9.304, 6.249, 5.371], [7.235, 2.443, 5.789], [7.643, 9.903, 6.19], [7.726, 0.898, 5.499], [8.949, 3.475, 9.475], [1.588, 5.785, 9.41], [0.268, 4.088, 5.454], [0.856, 7.983, 5.556], [7.861, 4.943, 22.38], [8.298, 8.184, 16.558], [1.317, 3.19, 22.004], [9.012, 1.432, 18.806], [7.859, 1.444, 22.375], [-0.155, 10.191, 20.618], [9.232, 8.44, 20.905], [9.04, 3.184, 16.773], [9.202, 8.518, 18.857], [-0.157, 3.192, 20.616], [7.728, 9.802, 18.065], [5.397, 6.106, 16.511], [8.438, 4.926, 18.697], [2.568, 10.198, 20.42], [3.953, 8.59, 18.827], [1.318, 10.191, 22.006], [1.318, 6.69, 21.999], [6.568, 6.69, 22.007], [3.912, 1.419, 18.651], [-0.195, 1.556, 17.194], [3.984, 8.443, 20.902], [2.7, 10.152, 18.21], [2.612, 8.443, 22.372], [5.064, 1.818, 16.772], [8.294, 6.87, 18.162], [6.746, 0.929, 17.552], [6.564, 3.19, 22.004], [2.565, 0.966, 14.383], [7.761, 3.031, 18.338], [0.398, 6.552, 13.764], [0.169, 1.442, 22.432], [1.267, 8.462, 18.416], [2.612, 4.94, 22.37], [9.231, 1.441, 20.904], [3.101, 9.66, 14.994], [5.42, 8.445, 22.432], [5.094, 3.19, 20.614], [5.596, 2.525, 15.024], [1.38, 1.314, 18.27], [4.639, 5.295, 13.909], [3.545, 5.924, 15.408], [2.57, 6.692, 20.416], [3.88, 5.122, 18.868], [5.096, 6.693, 20.618], [3.979, 1.44, 20.904], [0.171, 4.944, 22.43], [3.589, 7.711, 14.684], [7.819, 10.191, 20.421], [6.567, 10.191, 22.004], [9.23, 4.941, 20.905], [7.862, 8.441, 22.378], [4.784, 6.826, 18.232], [0.171, 8.438, 22.43], [1.589, 6.358, 18.502], [-0.024, 8.578, 16.797], [-0.246, 6.555, 17.355], [9.397, 10.362, 16.778], [1.658, 9.824, 16.384], [6.578, 8.038, 18.381], [7.818, 6.691, 20.422], [-0.154, 6.69, 20.61], [5.42, 4.941, 22.429], [4.66, 3.339, 11.629], [4.191, 10.352, 16.467], [3.983, 4.941, 20.9], [5.418, 1.44, 22.43], [2.565, 3.187, 20.417], [2.61, 1.443, 22.38], [7.239, 4.316, 13.489], [7.816, 3.195, 20.42], [0.321, 8.119, 14.891], [5.098, 10.192, 20.611], [2.977, 6.822, 17.205], [2.564, 3.076, 18.387], [4.494, 7.179, 12.574], [6.026, 3.454, 17.563], [9.953, 4.379, 13.997], [-0.056, 2.181, 13.39], [1.555, 5.602, 15.115], [8.756, 6.468, 13.92], [6.673, 4.5, 15.65], [1.49, 9.801, 11.791], [0.182, 4.49, 16.21], [2.534, 3.183, 11.721], [5.431, 3.606, 13.372], [1.841, 7.125, 12.271], [8.298, 8.63, 13.55], [2.263, 3.327, 13.621]]}, "run_times": ["melt and quench of 2 cells with the learned potential PET-MAD, 64 runs (160 atoms): 2,110 to 10,808 s each on 4 vCPUs (AMD EPYC, Intel Xeon).", "r²SCAN relaxation, 128 runs (160 atoms): 82 to 822 s each on 16 vCPUs (AMD EPYC, Intel Xeon).", "HSE06 single point, 4 runs (160 atoms): 378 to 899 s each on 16 vCPUs (AMD EPYC, Intel Xeon)."]}